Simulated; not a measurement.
{"formula": "BaLaGaS4", "space_group": "P2_1/m", "property": "Seebeck coefficient against doping and temperature", "of": {"carriers": "holes"}, "method": {"name": "Boltzmann equation at a constant relaxation time, on HSE06's bands with spin–orbit coupling, as our own script fitted them to its levels and r²SCAN's", "program": "The DFT code and BoltzTraP2 26.3.1", "known_error": "In our only tests with gaps over 1 eV in r²SCAN, on three oxides and TiCoSb, whose gaps reach 2.2 eV, it fell short of all 14 measured coefficients, typically by a third. Our checks add no k-points between the lines that a note describes, so a value can occasionally be off by several times what they show, above all where many bands cross near an edge, as in a supercell."}, "notes": ["Each mass is that of one parabolic band with as many holes and the same conductivity or Seebeck coefficient.", "While one sign of carrier conducts, the coefficient depends on how the relaxation time changes with energy, and not on its length. The second set of values has scattering in proportion to the density of states, which in doped crystals missed measurements by more, nearly always falling short, and sometimes had the wrong sign.", "The highest power factor is sought among the dopings of 10¹⁷ to 10²¹ per cm³ that give the coefficient the carriers' own sign, and leave the Fermi level within 0.5 eV of the gap.", "Doping only moves the Fermi level in the static crystal's bands, which is crude at 10²¹ per cm³. Phonon drag and polarons are left out, and whether the crystal can be so doped or so heated isn't calculated.", "The remaining notes are on the crystal's structure and ground state.", "The gap in r²SCAN+rVV10 is typically 20 to 30% too narrow, by our tests."], "caution": "Some of these results are doubtful; see the notes after them.", "structure": {"cell": {"a": 6.636, "b": 6.661, "c": 8.529, "beta": 108.08}, "sites": [["Ba", "2e", 0.2369, 0.25, 0.4342], ["La", "2e", 0.2712, 0.25, 0.9452], ["Ga", "2e", 0.723, 0.25, 0.8125], ["S", "2e", 0.9171, 0.25, 0.6379], ["S", "2e", 0.9212, 0.25, 0.0805], ["S", "4f", 0.4923, 0.5087, 0.7655]], "relaxed_in": "r²SCAN+rVV10", "starting_structure": "a calculated one from the Alexandria database"}, "values": {"net_doping_per_cm3": [1e+18, 1e+19, 1e+20, 1e+21], "seebeck_coefficient_microvolt_per_K": {"300 K": [530, 334, 154, 30], "600 K": [616, 419, 225, null], "900 K": [661, 463, 267, null]}, "seebeck_coefficient_with_scattering_by_density_of_states_microvolt_per_K": {"300 K": [474, 279, 110, 23], "600 K": [572, 375, 188, null], "900 K": [624, 426, 233, null]}, "seebeck_coefficient_by_axis_microvolt_per_K": {"best conducting": {"300 K": [531, 335, 156, 31], "600 K": [618, 420, 227, 63], "900 K": [663, 465, 269, 92]}, "second": {"300 K": [534, 338, 160, null], "600 K": [null, null, null, null], "900 K": [null, null, null, null]}, "third": {"300 K": [499, 302, 111, null], "600 K": [561, 363, null, null], "900 K": [null, null, null, null]}}, "conductivity_over_relaxation_time_1e18_per_ohm_m_s": {"300 K": [0.043, 0.43, 4.0, null], "600 K": [0.038, 0.38, 3.7, null], "900 K": [0.034, 0.34, 3.3, null]}, "conductivity_over_relaxation_time_by_axis_1e18_per_ohm_m_s": {"best conducting": {"300 K": [0.11, 1.1, 11, 81], "600 K": [0.1, 1.0, 9.7, 79], "900 K": [0.092, 0.91, 9.0, 75]}, "second": {"300 K": [0.01, 0.1, 1.0, null], "600 K": [null, null, null, null], "900 K": [null, null, null, null]}, "third": {"300 K": [0.0058, 0.056, 0.46, null], "600 K": [0.0036, 0.035, null, null], "900 K": [null, null, null, null]}}, "fermi_level_below_the_valence_band_top_eV": {"300 K": [-0.09, -0.03, 0.04, 0.25], "600 K": [-0.25, -0.13, 0.0, 0.24], "900 K": [-0.42, -0.24, -0.05, 0.23]}, "conductivity_mass_in_electron_masses": {"300 K": [0.66, 0.66, 0.7, null], "600 K": [0.75, 0.75, 0.77, null], "900 K": [0.82, 0.82, 0.84, null]}, "seebeck_mass_in_electron_masses": {"300 K": [1.3, 1.3, 1.4, 1.0], "600 K": [1.3, 1.3, 1.3, null], "900 K": [1.2, 1.2, 1.2, null]}, "highest_power_factor_over_relaxation_time_1e10_W_per_m_K2_s": {"300 K": null, "600 K": null, "900 K": null}, "doping_at_that_power_factor_per_cm3": {"300 K": null, "600 K": null, "900 K": null}, "seebeck_coefficient_at_that_power_factor_microvolt_per_K": {"300 K": null, "600 K": null, "900 K": null}, "gap_of_these_bands_eV": 2.48}, "ground_state": {"method": "r²SCAN+rVV10", "program": "dft", "energy_above_hull_meV_per_atom": 4, "magnetic_order": "none"}, "notes_on_the_results": {"notes": ["The bands are r²SCAN's, corrected by a fit to HSE06's own levels at 36 k-points. Near the edges the fit misses a point that is left out of it by about 5 meV, on average.", "The bands have a gap of 2.48 eV, against a gap of 2.02 eV in r²SCAN with spin–orbit coupling. HSE06 places f bands only roughly, so these results would be unreliable if the narrow f bands of La lay near a band edge, which this calculation doesn't tell.", "Within 0.3 eV of their top, the valence bands have maxima at Γ (one valley).", "The sums count the calculated bands' states within 1.2 eV of the band edges, with BoltzTraP2's limit on the Fermi function's argument (fd._FD_XMAX) set to 60. For the second set, our script finds the mean squared velocity at each energy in bins of 0.005 meV, on up to eight randomly shifted k-meshes.", "BoltzTraP2 interpolated the bands from 2,568 k-points that symmetry leaves distinct, and misses further points near the edges by about 1 meV. The crystal's lattice planes lie up to 8.1 Å apart, so each k-point near a band edge was put on a line of 16 across the zone, at right angles to those planes. As a check, the sums were repeated with lines of half as many, and with a Fourier series that is smoother from one line to the next, each time with other random shifts. That changes the given tables of Seebeck coefficients and conductivities by 5% or less, with a coefficient's size taken as at least 86 μV/K and at most 500. Any that it changes by over 5%, or doesn't give, is null, as is an axis's coefficient wherever its conductivity is. So is any mass or power factor that rests on one, or itself changes by over 10%, or whose best doping isn't settled. The values along an axis are null wherever it conducts under 2% as well as the best, since the fit's errors of a few meV can exceed the bands' own dispersion along it.", "The values without an axis are for grains of all orientations side by side. In so low a symmetry the axes are the conductivity's principal ones, which are found anew at each doping and temperature. It can conduct under 5% as well along the third as it does at best, so the coefficient there is of little use."]}, "run_times": {"this_property": ["r²SCAN single point (14 atoms, 24 k-points): 10 s on 4 vCPUs (AMD EPYC).", "r²SCAN single point (14 atoms, 120 k-points): 11 s on 16 vCPUs (AMD EPYC).", "r²SCAN single point with band energies (14 atoms, 24 k-points, bands at 76 k-points): 10 s on 16 vCPUs (AMD EPYC).", "r²SCAN single point with band energies, 2 runs (14 atoms, 24 k-points): 12 s (bands at 20 k-points) and 13 s (bands at 21 k-points) on 4 vCPUs (AMD EPYC).", "r²SCAN+SOC single point with band energies, 9 runs (14 atoms, 24 k-points): from 10 s (bands at 6 k-points) to 44 s (bands at 85 k-points) on 16 vCPUs, summing to 4.4 min.", "Gaussian-process model of a hybrid's correction to the bands, 3 runs: 1 to 2 s each on 4 vCPUs (Intel Xeon), summing to 5 s.", "HSE06+SOC single point with band energies, 2 runs (14 atoms, 12 k-points, light settings): 1.9 min (bands at 12 k-points) and 2.4 min (bands at 18 k-points) on 16 vCPUs (AMD EPYC).", "r²SCAN+SOC single point with band energies, 20 runs (14 atoms, 24 k-points): from 41 s (bands at 107 k-points) to 5.3 min (bands at 108 k-points) on 16 vCPUs (Intel Xeon), summing to 30 min.", "BoltzTraP2, band interpolation and Boltzmann transport, 3 runs (14 atoms, 8 bands): from 15 s (1,296 irreducible k-points) to 41 s (2,568 irreducible k-points) on 4 vCPUs (AMD EPYC), summing to 84 s.", "BoltzTraP2, band interpolation and search for valleys (14 atoms, 8 bands, 418 irreducible k-points): 5 s on 4 vCPUs (AMD EPYC).", "Together these used 11 vCPU-hours."]}}